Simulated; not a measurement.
{"formula": "CoRu3", "space_group": "P-6m2", "property": "surface energy and work function", "of": {"face": "(1 0 -1 1)", "terminations": ["Co, with Ru at 0.20 Å beneath it as cut", "Ru, with Ru at 0.18 Å and Ru at 1.10 Å beneath it as cut"]}, "method": {"name": "r²SCAN on a slab", "program": "dft", "known_error": "In our r²SCAN tests on four faces of Fe and Ni, work functions were 0.25 to 1.0 eV too low, and Fe's mean surface energy matched measurement; other magnets' are untested."}, "notes": ["Those differ slightly, which adds to the error of any difference between the runs, and can by itself fail a check.", "The slab was started in the crystal's magnetic order, and no other was tried at the face.", "The surface stress is rough: in our test on one face of a metal, it went from 0.8 to 1.9 N/m with the mesh and the thickness.", "The moments are sizes, for each element's outermost atoms, however deep those lie. Each is within a sphere whose radius is about 0.4 of its atom's shortest bond, so a change in that bond at the face changes the value by that alone.", "The cut breaks 38.8 Ru–Ru (2.62 to 2.68 Å), 8.6 Co–Co (2.68 Å) and 8.6 Co–Ru (2.57 Å) bonds per nm², for the two new faces together.", "The slab's two sides differ, so its energy and stress are their means, and any pair of numbers is in the order of the terminations.", "The slab is bare and stoichiometric. A learned potential (PET-OMat) chose its cut and starting positions, from which r²SCAN relaxed it, with its middle held. A reconstruction may have been missed, and no other thickness was tried.", "The remaining notes are on the crystal's structure and ground state.", "r²SCAN puts the magnetic metals Cr, Fe and Co too low in energy beside many of their compounds, so one that has been made can seem unstable, most of all where that element is among its competing phases.", "r²SCAN can give a metal moments that are too large, or that the real one lacks, and can choose the wrong order."], "structure": {"cell": {"a": 2.677, "c": 8.337}, "sites": [["Co", "1a", 0, 0, 0], ["Ru", "1b", 0, 0, 0.5], ["Ru", "2h", "1/3", "2/3", 0.2462]], "relaxed_in": "r²SCAN", "starting_structure": "an ordered model of a disordered alloy, made by putting other elements into a structure from the Materials Project or the Crystallography Open Database and relaxing it with the learned potential PET-OMat", "slab": {"atoms": 20, "thickness_A": 11.2, "surface_cell": {"a": 2.68, "b": 8.76, "gamma": 81.2}}}, "values": {"mean_surface_energy_J_per_m2": 2.9, "work_function_eV": [4.85, 4.74], "mean_tensile_surface_stress_averaged_over_directions_N_per_m": 1.7, "outer_atoms_move_out_from_slab_middle_A": [{"Co": -0.46}, {"Ru": -0.08}], "moment_within_spheres_of_topmost_atoms_μB": [{"Co": 2.08}, {"Co": 1.93}], "their_moment_within_spheres_in_the_crystal_μB": [{"Co": 1.82}, {"Co": 1.82}]}, "ground_state": {"method": "r²SCAN", "program": "dft", "energy_above_hull_meV_per_atom": 108, "magnetic_order": "ferromagnetic"}, "notes_on_the_results": {"notes": ["Another cut of this face gives 2.88 J/m², as the mean of its two sides."]}, "run_times": {"this_property": ["The learned potential PET-OMat, first guess at the structure, which DFT may not use (4 atoms): 9 s on 4 vCPUs (AMD EPYC).", "The learned potential PET-OMat, screening and relaxations of candidate slabs, 3 runs (at most 96 atoms): from 35 s (1 face) to 1.9 min (14 faces) on 16 vCPUs (AMD EPYC), summing to 3.1 min.", "r²SCAN relaxation in a fixed cell, 4 runs (spin-polarised, cell with vacuum): from 16 s (8 atoms, 196 k-points, 5 steps) to 2.8 min (20 atoms, 70 k-points, 6 steps) on 16 vCPUs (AMD EPYC), summing to 6.6 min.", "r²SCAN single point, 3 runs (spin-polarised): from 30 s (4 atoms, 3,528 k-points) to 1.8 min (4 atoms, 4,116 k-points) on 4 vCPUs (AMD EPYC), summing to 3.1 min.", "r²SCAN single point, 3 runs (20 atoms, 147 k-points, spin-polarised, cell with vacuum): 62 s to 3.5 min each on 16 vCPUs (AMD EPYC), summing to 7.8 min.", "r²SCAN single point (4 atoms, 4,410 k-points, spin-polarised): 13 min on 4 vCPUs (AMD EPYC).", "Together these used 5.8 vCPU-hours.", "These runs were for 4 cuts of its faces together."]}}